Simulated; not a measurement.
{"formula": "HAsTeO5", "space_group": "P2_1/c", "property": "spin–orbit splittings at the band edges", "method": {"name": "r²SCAN with spin–orbit coupling", "program": "dft", "known_error": "In our tests on 11 semiconductors with no atom heavier than tellurium, r²SCAN's split-off energies were typically 5% under the measured ones (in Carrier and Wei, arXiv:cond-mat/0403409), while its gaps are usually too narrow, and its spin splittings have had only one test against measurement (Sakano et al., arXiv:1205.3005)."}, "notes": ["The bands, and so the gap, were made self-consistent with spin–orbit coupling, with no atom moved.", "The crystal has an inversion, which with time reversal keeps every level twofold, so no band's spins are split.", "Coordinates of k are in the reciprocal axes of the conventional cell.", "The remaining notes are on the crystal's structure and ground state.", "The gap in r²SCAN+rVV10 is typically 20 to 30% too narrow, by our tests."], "caution": "The crystal's structure or ground state is in some doubt; see the notes after the results.", "values": {"r²SCAN_gap_without_the_coupling_eV": 3.99, "r²SCAN_gap_with_the_coupling_eV": 3.94, "valence_top_at": "Γ", "conduction_bottom_at": "zone-boundary point k = (0.5, 0, 0)", "valence_spin_splitting_meV": 0, "valence_spin_splitting_coefficient_α_eV_Å": 0, "conduction_spin_splitting_meV": 0, "conduction_spin_splitting_coefficient_α_eV_Å": 0}, "structure": {"cell": {"a": 6.237, "b": 4.695, "c": 13.865, "beta": 93.67}, "sites": [["H", "4e", 0.2519, 0.1035, 0.4442], ["As", "4e", 0.1462, 0.6644, 0.3863], ["Te", "4e", 0.3574, 0.6498, 0.6763], ["O", "4e", 0.1065, 0.0723, 0.0937], ["O", "4e", 0.1364, 0.6719, 0.7751], ["O", "4e", 0.2349, 0.5937, 0.9716], ["O", "4e", 0.3155, 0.1123, 0.8964], ["O", "4e", 0.4327, 0.229, 0.2116]], "relaxed_in": "r²SCAN+rVV10", "starting_structure": "a calculated one from the Materials Project"}, "ground_state": {"method": "r²SCAN+rVV10", "program": "dft", "energy_above_hull_meV_per_atom": 0, "magnetic_order": "none"}, "notes_on_the_results": {"notes": ["Without the coupling, neither edge is a threefold level that lies clear of the other bands, so no split-off energy is given.", "The remaining notes are on the crystal's structure and ground state.", "Learned potentials relaxed some other structures of this formula and put them higher, and DFT didn't calculate them, so one may still be lower."]}, "run_times": {"this_property": ["r²SCAN single point (32 atoms, 24 k-points): 13 s on 4 vCPUs (AMD EPYC).", "r²SCAN single point (32 atoms, 100 k-points): 12 s on 16 vCPUs (AMD EPYC).", "r²SCAN single point with band energies, 3 runs (32 atoms, 24 k-points): from 9 s (bands at 15 k-points) to 18 s (bands at 68 k-points) on 16 vCPUs (AMD EPYC), summing to 38 s.", "r²SCAN+SOC single point with band energies (32 atoms, 24 k-points, with a search for the band edges over many further k-points): 25 s on 16 vCPUs (AMD EPYC).", "Together these used 21 vCPU-minutes."]}}